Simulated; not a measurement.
{"formula": "TiS2", "space_group": "Fd-3m", "property": "shifts of the vibrations at Γ with pressure", "method": {"name": "harmonic modes at Γ, from force constants by perturbation theory in r²SCAN, in cells with 2% less and more volume, with the shape and atoms relaxed", "program": "The DFT code, with our own scripts for the modes and their slopes", "known_error": "In our only test on a metal, Sb, the slope was nearly twice the measured one, while in 14 insulators without moments, half of 62 measured slopes, all under 10 cm⁻¹ per GPa, were met within 0.4."}, "notes": ["A Grüneisen parameter is −d ln ν/d ln V, and a slope is that times the frequency over the bulk modulus, both at zero pressure and 0 K.", "A line whose frequency is imaginary or zero is given no shift.", "In our tests, two codes' Grüneisen parameters differed by up to 0.15 for lines above 170 cm⁻¹, and mostly by up to 0.4 for those from 90 to 150, and none under 90 was compared. For a line near 90 cm⁻¹ that pressure softens fast, they were −5.9 and −4.4.", "A negative frequency is an imaginary one.", "The k-points can move a metal's low modes far: in our tests a denser mesh raised one by half in one metal, and made a large imaginary one real in another.", "The remaining notes are on the crystal's structure and ground state.", "A real form can lie above another if it is made at high pressure or temperature. DFT can also misrank two forms, as r²SCAN puts rutile above anatase, and hcp Co above bcc."], "caution": "Some of these results are doubtful; see the notes after them.", "values": {"highest_mode_slope_cm-1_per_GPa": null, "highest_mode_gruneisen_parameter": null, "least_gruneisen_parameter_of_modes_from_50_cm-1": null, "modes": [{"frequency_cm-1": -64, "symmetry": "T1u", "allowed_in": "infrared", "gruneisen_parameter": null, "slope_cm-1_per_GPa": null, "kinetic_energy_and_motion": "Ti 66%, S 34%; stretches Ti–S"}, {"frequency_cm-1": 90, "symmetry": "T2u", "allowed_in": "neither Raman nor infrared", "gruneisen_parameter": null, "slope_cm-1_per_GPa": null, "kinetic_energy_and_motion": "Ti 93%"}, {"frequency_cm-1": 114, "symmetry": "Eu", "allowed_in": "neither Raman nor infrared", "gruneisen_parameter": null, "slope_cm-1_per_GPa": null, "kinetic_energy_and_motion": "Ti 96%"}, {"frequency_cm-1": 183, "symmetry": "T2u", "allowed_in": "neither Raman nor infrared", "gruneisen_parameter": null, "slope_cm-1_per_GPa": null, "kinetic_energy_and_motion": "S 93%; stretches Ti–S"}, {"frequency_cm-1": 197, "symmetry": "T1u", "allowed_in": "infrared", "gruneisen_parameter": null, "slope_cm-1_per_GPa": null, "kinetic_energy_and_motion": "S 71%, Ti 29%"}, {"frequency_cm-1": 232, "symmetry": "T1g", "allowed_in": "neither Raman nor infrared", "gruneisen_parameter": null, "slope_cm-1_per_GPa": null, "kinetic_energy_and_motion": "S 100%"}, {"frequency_cm-1": 250, "symmetry": "Eg", "allowed_in": "Raman", "gruneisen_parameter": null, "slope_cm-1_per_GPa": null, "kinetic_energy_and_motion": "S 100%"}, {"frequency_cm-1": 263, "symmetry": "A2u", "allowed_in": "neither Raman nor infrared", "gruneisen_parameter": null, "slope_cm-1_per_GPa": null, "kinetic_energy_and_motion": "S 63%, Ti 37%"}, {"frequency_cm-1": 275, "symmetry": "T2g", "allowed_in": "Raman", "gruneisen_parameter": null, "slope_cm-1_per_GPa": null, "kinetic_energy_and_motion": "S 100%"}, {"frequency_cm-1": 283, "symmetry": "Eu", "allowed_in": "neither Raman nor infrared", "gruneisen_parameter": null, "slope_cm-1_per_GPa": null, "kinetic_energy_and_motion": "S 96%; stretches Ti–S"}, {"frequency_cm-1": 333, "symmetry": "T2g", "allowed_in": "Raman", "gruneisen_parameter": null, "slope_cm-1_per_GPa": null, "kinetic_energy_and_motion": "S 100%"}, {"frequency_cm-1": 341, "symmetry": "A1g", "allowed_in": "Raman", "gruneisen_parameter": null, "slope_cm-1_per_GPa": null, "kinetic_energy_and_motion": "S 100%"}, {"frequency_cm-1": 372, "symmetry": "T1u", "allowed_in": "infrared", "gruneisen_parameter": null, "slope_cm-1_per_GPa": null, "kinetic_energy_and_motion": "Ti 63%, S 37%; stretches Ti–S"}, {"frequency_cm-1": 382, "symmetry": "A2u", "allowed_in": "neither Raman nor infrared", "gruneisen_parameter": null, "slope_cm-1_per_GPa": null, "kinetic_energy_and_motion": "Ti 63%, S 37%; stretches Ti–S"}], "bulk_modulus_GPa": 54}, "measured": ["Measured on TiS2 (P-3m1): bulk modulus 45.9 GPa (by x-ray diffraction under pressure).", "Measured on TiS2 (P-3m1): bulk modulus 45.9 GPa."], "structure": {"origin_choice": 2, "cell": {"a": 9.813}, "sites": [["Ti", "16c", 0, 0, 0], ["S", "32e", 0.2473, 0.2473, 0.2473]], "relaxed_in": "r²SCAN", "starting_structure": "a calculated one from the Materials Project"}, "ground_state": {"method": "r²SCAN", "program": "dft", "energy_above_hull_meV_per_atom": 17, "magnetic_order": "none"}, "notes_on_the_results": {"notes": ["If it's really a metal, free electrons largely hide the infrared lines.", "An imaginary frequency means that in r²SCAN the crystal would distort along that vibration. Moving the atoms along the vibration at 64i cm⁻¹ would lower the space group to I4_1md, R3m or Ima2, or further, depending on how its components are combined.", "No shift counts as a value, since the structure is unstable as calculated.", "Its harmonic spectrum, by frozen waves, has a mode of 60i cm⁻¹ at Γ, so the crystal may distort at 0 K, and all of this is for the undistorted structure.", "The remaining notes are on the crystal's structure and ground state.", "The crystal lies 17 meV per atom above another structure of this formula, one from the Materials Project in space group P-3m1.", "The ground state's bands, in r²SCAN, touch or overlap only slightly, and that functional can close a real gap."]}, "run_times": {"this_property": ["r²SCAN relaxation in a fixed cell, 3 runs (12 atoms, 7×7×7 k-mesh): from 7 s (1 step) to 10 s (3 steps) on 16 vCPUs (AMD EPYC), summing to 25 s.", "r²SCAN DFPT Γ-point phonons with their ground state, 3 runs (12 atoms, 7×7×7 k-mesh): 2.4 to 3.1 min each on 16 vCPUs (AMD EPYC), summing to 8.5 min.", "Together these used 2.4 vCPU-hours."]}}